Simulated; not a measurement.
{"formula": "NiRuIrPt", "space_group": "P4mm", "property": "optical response and colour of a metal", "method": {"name": "r²SCAN", "program": "dft", "known_error": "In our tests on 21 metals, its reflectance near 633 nm missed the measured one by 4 percentage points in the median, but by 19 to 28 in copper, TiN and AuAl₂, and in an earlier test by 38 in VN."}, "notes": ["The spectrum is that of independent particles, without local fields or spin–orbit coupling. The free electrons' damping isn't calculated, but taken as 0.1 eV. The transitions between bands are smeared by 0.1 eV, and their lifetimes, which would smooth peaks and dips, are left out.", "A reflectance is a flat surface's at normal incidence, and the colour is that of its mirror reflection in daylight. They and ε are means over polarisations. The film is free-standing and has that mean ε, and the sunlight is AM1.5G. The sphere is far smaller than the wavelength, and a value for a range is a mean over photon energy.", "These are the figures of the magnetic order that is given, and can change much with that order. The plasma energy and colour can be far off if the moments are false.", "The lowest plasmon is taken as the first energy at which ε₁ rises through zero with an ε₂ under 2, or under 5 if that zero is sharp.", "The remaining notes are on the crystal's structure and ground state.", "r²SCAN can give a metal moments that are too large, or that the real one lacks, and can choose the wrong order."], "caution": "The crystal's structure or ground state is in some doubt; see the notes after the results.", "values": {"unscreened_plasma_energy_of_free_electrons_eV": 6.35, "least_unscreened_plasma_energy_over_polarisations_eV": 5.26, "polarisation_of_plasmon_and_onset": "across c", "lowest_plasmon_eV": null, "interband_onset_eV": null, "reflectance_percent": {"450 nm": 72, "550 nm": 76, "633 nm": 77, "650 nm": 77}, "permittivity_at_633_nm": {"ε1": -27, "ε2": 36}, "interband_ε2": {"0.5 eV": 167, "0.75 eV": 135, "1 eV": 96, "1.25 eV": 72, "1.5 eV": 54, "2 eV": 34, "3 eV": 18, "5 eV": 5.7}, "plasmonic_quality_−ε1/ε2_at_633_nm": 0.76, "colour_CIELAB": {"L*": 90, "a*": 0, "b*": 3, "C*": 3}, "sunlight_absorbed_by_an_opaque_piece_percent": 22, "daylight_through_a_10_nm_film_percent": 10, "width_of_hyperbolic_range_eV": 0.0, "absorption_of_a_small_sphere_in_water_um2_per_um3": {"400 to 700 nm": 7.7, "700 to 1350 nm": 1.8}, "mean_interband_ε2_from_800_to_2500_nm": 102}, "structure": {"cell": {"a": 2.695, "c": 7.404}, "sites": [["Ni", "1a", 0, 0, 0], ["Ru", "1a", 0, 0, 0.4848], ["Ir", "1b", 0.5, 0.5, 0.2406], ["Pt", "1b", 0.5, 0.5, 0.7521]], "relaxed_in": "r²SCAN", "starting_structure": "a calculated one from the Alexandria database"}, "ground_state": {"method": "r²SCAN", "program": "dft", "energy_above_hull_meV_per_atom": 54, "magnetic_order": "ferromagnetic", "kind_of_order_is_decided_in_this_method": false}, "notes_on_the_results": {"notes": ["The free electrons' plasma energy is 6.35 eV (6.8 across c and 5.3 along c). The plasmon is given for light polarised across c, where the crystal conducts best. That polarisation's ε₁ first rises through zero at 9.86 eV, but with an ε₂ of 3.0 that is too damped to count as a plasmon. With such a loss a zero counts only if its width is under a fifth of its energy, and this one's width is 6.28 eV. That polarisation has no plasmon up to 24 eV.", "For light polarised across c, the ε₂ of the transitions between bands is already over 1 at 0.3 eV, the lowest energy that is looked at, so no onset is given.", "The absorption of a small sphere of it in water has no strong, clear peak between 0.5 and 5 eV, but rises to 72 μm² per μm³ by 5 eV. The sphere's plasmon needs ε₁ near −3.5 and a small ε₂.", "The remaining notes are on the crystal's structure and ground state.", "The magnetic order is undecided, since the lowest states are too close to rank with confidence."]}, "run_times": {"this_property": ["r²SCAN single point with independent-particle optics (4 atoms, 3,888 k-points, 75 bands, k·p interpolation between the k-points, spin-polarised): 4.4 min on 4 vCPUs (AMD EPYC)."]}}